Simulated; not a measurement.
{"material": "amorphous SiO₂/largely crystalline HfO₂ with an oxide layer of Th, at 10.9×10¹⁴ cations/cm²", "family": "thinner and thicker dipole layers between amorphous silica and largely crystalline hafnia", "design": {"dopant": "Th", "codopant": null, "share": 50, "cations": 12}, "added_cations_1e14_per_cm2": {"Th": 10.88}, "method": "Learned potentials made this structure. NEP89 quenched the two films, and PET-MAD relaxed them, and then, with every mass set to 25 u, melted the middle of the stack at 5000 K, held it at 3200 K for 4.5 ps, cooled it to 1400 K in 9 ps and then to 100 K, and relaxed it. r²SCAN at 500 eV (PAW, Γ point, dipole correction) then relaxed it for up to 12 steps, towards 0.12 eV/Å. Atoms tagged 0 stayed where the potentials put them, and those tagged 2 moved as one body. The undoped stacks' and crystalline oxides' values were calculated beforehand in the DFT code, with the same PAW files. A threshold shift is the vacuum step of a blank, which is the same stack with a layer of HfO₂, less this stack's. The blank's layer has as many cations as this one. What HSE06 adds to the blank is taken from a blank with eight. No cell was tested for whether bonds still join the silica to the hafnia.", "check_against_measurements": "At this dose the method failed its check. With La, Al and Y, mean shifts from the blank were 0.37 V off, where predicting no shift gives 0.29, though the three came out in the measured order. From the stack with no layer, which wasn't the check's zero, they were 0.20 V off. The measured values were interpolated or scaled from other doses, and the other elements and quantities are unchecked at this one. No measured shift was compared for Th.", "limits": "There is no silicon channel, gate metal or fixed charge, and the layer was put at the interface by hand. The potentials have no explicit long-range electrostatics. PET-MAD's energies favour large dipoles more than r²SCAN's do, so it probably exaggerates differences between layers. The slab's free faces can set its gap. The melt's height is fixed by an assumed volume for each oxide, which the added thickness mostly repeats.", "note": "This is one small glass. Its step scatters from glass to glass by 0.6 to 1.2 V, depending on the layer, so only the mean of many is a prediction. A state's shares are as the DFT code divides it among the atoms, and another division would give other shares.", "zero_of_the_shifts": "The blank only adds HfO₂ to HfO₂, which should shift nothing, yet its vacuum step lies 0.41 ± 0.05 V from that of the stack with no layer, for an unknown cause. So the zero of these shifts is unsure by about that much, and those from the blank were mostly more negative than the measured ones.", "threshold_shift_of_all_cells_V": {"mean": -0.515, "standard_error": 0.069, "cells": 127, "mean_from_the_stack_with_no_layer": -0.105}, "r2SCAN": {"vacuum_step_hafnia_less_silica_eV": -1.882, "slab_gap_eV": 3.894, "highest_filled_state_shares": {"O": 0.94, "Si": 0.03, "Hf": 0.0, "Th": 0.03}, "lowest_empty_state_shares": {"O": 0.42, "Si": 0.0, "Hf": 0.53, "Th": 0.05}, "threshold_shift_V": 0.529, "largest_force_left_eV_per_angstrom": 0.099, "dopants": {"Th": {"effective_coordination_number": 5.77, "oxygen_bond_angstrom": 2.358, "share_of_its_oxygens_on_Si": 0.3, "share_of_its_oxygens_on_Hf": 0.53}}, "Si_O_Si_bridges": 42, "oxygens_on_one_Si": 12, "O_O_bonds": 0}, "structure_from_the_learned_potentials": {"cell_angstrom": [10.5, 10.5, 31.0], "elements": "O O O O Si Si O Si Si Si Si O O Si O O O O Si O O O Si O O O Si Si O Si Si Si Si O O O O Si O O O Si O Si O O O O Si O O O O O O Si Si O Si O O O O O Si O O O O Si O O Hf O O O O O O O O O O O O O O Hf O Hf O Hf O O Hf O O O O O Hf Hf O Hf O O O O O Hf O Hf Hf Hf O Hf O Hf O Hf O O O O O O Hf Hf Hf O Hf O O O Hf Hf Hf O O O O Hf Hf O O O O O O O Th O O O O Th O O O Th Th O O O Th Th O O O Th O Th O Th Th Th O Th O O", "tags": "111001101011111101001001001001000101011101111011100000110100111010100101112111121122211222112212121121212222222112221212121211122212112121121112111111111111111111111111111111111111", "positions_angstrom": [[1.834, 3.818, 10.868], [5.741, 1.722, 16.226], [9.308, 0.007, 11.905], [1.158, 9.436, 7.172], [10.282, 9.322, 7.978], [7.111, 6.146, 12.258], [5.736, 8.599, 11.928], [3.871, 9.848, 6.486], [1.29, 2.862, 12.086], [7.702, 5.45, 6.438], [4.209, 0.078, 9.276], [4.196, 6.271, 11.046], [1.317, 6.448, 10.519], [9.063, 7.307, 14.121], [3.782, 7.565, 14.119], [7.958, 2.275, 12.667], [6.388, 6.367, 6.238], [4.882, 6.505, 18.577], [8.786, 3.986, 8.831], [4.925, 8.612, 6.316], [10.258, 4.582, 9.285], [4.45, 1.598, 8.808], [5.206, 7.167, 6.999], [6.732, 0.411, 11.569], [5.641, 7.363, 8.564], [8.546, 9.056, 5.398], [7.104, 6.591, 16.281], [4.771, 2.083, 7.294], [7.656, 3.997, 5.703], [1.249, 4.973, 9.835], [1.164, 9.407, 5.56], [3.706, 4.853, 7.894], [9.131, 0.048, 5.801], [4.913, 4.906, 8.996], [3.899, 6.18, 6.959], [10.134, 8.486, 14.4], [9.299, 10.493, 7.431], [8.628, 3.47, 11.789], [9.469, 2.559, 15.045], [7.896, 7.584, 15.248], [9.624, 7.906, 7.518], [9.438, 9.231, 10.864], [8.001, 6.456, 17.637], [7.951, 0.642, 12.578], [5.618, 9.851, 9.526], [0.422, 7.996, 5.152], [1.946, 8.947, 11.957], [7.934, 8.915, 10.363], [5.318, 6.258, 9.85], [3.931, 3.467, 7.062], [6.352, 2.299, 7.162], [4.395, 0.877, 6.251], [0.125, 0.099, 5.094], [2.744, 9.601, 5.301], [6.581, 8.556, 19.16], [2.597, 10.453, 11.983], [9.46, 7.758, 5.882], [8.063, 7.36, 12.797], [7.792, 2.586, 6.508], [8.871, 6.288, 5.662], [7.913, 4.728, 12.492], [10.204, 3.299, 12.104], [5.763, 7.508, 16.333], [8.246, 1.367, 5.519], [6.473, 9.485, 10.824], [8.867, 2.793, 7.72], [1.536, 1.249, 12.022], [2.251, 5.004, 8.593], [7.91, 5.144, 8.043], [1.178, 7.498, 11.772], [3.472, 9.816, 8.074], [10.392, 9.521, 9.576], [9.574, 2.766, 18.416], [5.328, 10.083, 21.592], [1.328, 9.658, 25.903], [8.364, 9.934, 21.995], [8.473, 10.237, 17.077], [5.347, 2.253, 21.704], [8.244, 6.163, 22.286], [6.57, 6.16, 25.905], [0.384, 8.923, 20.817], [3.441, 8.323, 19.98], [1.642, 7.907, 24.086], [9.385, 9.663, 25.853], [9.382, 6.167, 25.86], [1.524, 10.312, 15.273], [4.99, 3.181, 14.092], [5.423, 0.91, 25.474], [4.172, 4.417, 23.893], [8.014, 6.163, 24.384], [10.321, 4.29, 17.316], [3.98, 7.816, 21.805], [4.172, 0.91, 23.888], [6.898, 4.412, 24.09], [2.243, 1.489, 18.456], [6.897, 0.911, 24.089], [2.824, 6.228, 22.248], [4.128, 6.17, 25.851], [5.251, 3.892, 18.25], [7.03, 0.987, 19.614], [5.426, 4.411, 25.477], [6.898, 0.862, 21.563], [6.896, 7.912, 24.092], [8.935, 4.269, 21.661], [1.646, 0.91, 24.086], [9.425, 0.911, 23.899], [9.384, 2.661, 25.854], [6.571, 9.662, 25.906], [1.643, 4.414, 24.08], [2.76, 9.659, 24.37], [4.129, 9.662, 25.843], [3.76, 0.878, 21.682], [5.943, 2.086, 18.192], [0.18, 0.909, 25.48], [9.424, 4.414, 23.9], [5.422, 7.911, 25.478], [1.346, 6.225, 19.205], [0.18, 4.41, 25.481], [4.303, 0.997, 18.747], [0.178, 7.908, 25.484], [2.094, 0.961, 20.512], [1.327, 6.156, 25.904], [2.838, 9.65, 22.347], [1.327, 2.663, 25.897], [7.697, 0.146, 14.088], [9.671, 1.153, 19.813], [10.061, 6.165, 18.171], [2.763, 6.161, 24.372], [8.012, 9.662, 24.382], [4.13, 2.662, 25.842], [1.764, 4.324, 21.118], [6.571, 2.661, 25.901], [6.813, 4.334, 21.014], [5.881, 6.161, 13.314], [8.015, 2.661, 24.38], [1.582, 8.372, 19.12], [2.762, 2.663, 24.368], [8.163, 2.445, 22.272], [4.478, 9.84, 15.766], [9.425, 7.908, 23.9], [2.901, 2.629, 16.844], [4.969, 4.292, 21.85], [9.837, 7.391, 21.792], [4.172, 7.91, 23.89], [7.865, 2.664, 17.471], [9.604, 5.799, 14.212], [1.576, 6.622, 13.088], [3.302, 0.116, 10.563], [5.437, 6.475, 21.6], [8.205, 3.408, 10.232], [9.893, 0.32, 15.549], [2.791, 7.575, 17.372], [0.2, 3.071, 21.663], [2.888, 2.866, 22.258], [3.726, 4.581, 20.377], [3.714, 1.512, 15.032], [10.14, 7.984, 11.603], [9.184, 4.465, 19.639], [0.366, 1.519, 17.45], [0.538, 4.472, 15.168], [4.622, 8.87, 17.948], [6.904, 5.093, 15.748], [1.689, 3.409, 19.292], [0.451, 6.477, 16.37], [3.336, 5.048, 17.98], [6.76, 6.231, 19.712], [2.002, 3.402, 13.454], [3.651, 0.102, 13.197], [0.221, 5.662, 21.682], [0.105, 0.798, 21.726], [8.94, 7.24, 20.007], [8.618, 9.525, 19.091], [10.344, 8.294, 18.079], [7.129, 3.075, 15.036], [5.663, 8.674, 14.178], [1.865, 7.989, 15.299], [2.209, 9.978, 18.137], [3.723, 5.444, 13.204], [2.732, 5.333, 15.391], [6.742, 6.162, 10.679]]}, "structure_after_r2SCAN": {"cell_angstrom": [10.5, 10.5, 31.0], "elements": "O O O O Si Si O Si Si Si Si O O Si O O O O Si O O O Si O O O Si Si O Si Si Si Si O O O O Si O O O Si O Si O O O O Si O O O O O O Si Si O Si O O O O O Si O O O O Si O O Hf O O O O O O O O O O O O O O Hf O Hf O Hf O O Hf O O O O O Hf Hf O Hf O O O O O Hf O Hf Hf Hf O Hf O Hf O Hf O O O O O O Hf Hf Hf O Hf O O O Hf Hf Hf O O O O Hf Hf O O O O O O O Th O O O O Th O O O Th Th O O O Th Th O O O Th O Th O Th Th Th O Th O O", "tags": "111001101011111101001001001001000101011101111011100000110100111010100101112111121122211222112212121121212222222112221212121211122212112121121112111111111111111111111111111111111111", "positions_angstrom": [[1.786, 3.871, 10.904], [5.413, 1.831, 16.295], [9.223, 0.074, 11.835], [1.158, 9.436, 7.172], [10.282, 9.322, 7.978], [7.072, 6.21, 12.198], [5.603, 8.497, 11.674], [3.871, 9.848, 6.486], [1.21, 2.86, 12.056], [7.702, 5.45, 6.438], [4.238, 0.076, 9.241], [4.146, 6.215, 10.994], [1.271, 6.493, 10.465], [8.959, 7.526, 13.988], [3.694, 7.639, 13.951], [7.792, 2.313, 12.573], [6.388, 6.367, 6.238], [4.676, 6.854, 18.429], [8.786, 3.986, 8.831], [4.925, 8.612, 6.316], [10.253, 4.576, 9.284], [4.45, 1.598, 8.808], [5.206, 7.167, 6.999], [6.602, 0.293, 11.624], [5.641, 7.363, 8.564], [8.546, 9.056, 5.398], [6.957, 6.784, 16.08], [4.771, 2.083, 7.294], [7.656, 3.997, 5.703], [1.235, 5.0, 9.82], [1.164, 9.407, 5.56], [3.706, 4.853, 7.894], [9.131, 0.048, 5.801], [4.931, 4.894, 8.966], [3.899, 6.18, 6.959], [10.031, 8.707, 14.27], [9.299, 10.493, 7.431], [8.543, 3.503, 11.77], [9.243, 2.752, 14.978], [7.775, 7.802, 15.091], [9.624, 7.906, 7.518], [9.405, 9.276, 10.821], [7.826, 6.721, 17.453], [7.863, 0.684, 12.524], [5.691, 9.924, 9.387], [0.422, 7.996, 5.152], [1.879, 8.968, 11.975], [7.93, 8.946, 10.266], [5.295, 6.25, 9.831], [3.931, 3.467, 7.062], [6.352, 2.299, 7.162], [4.395, 0.877, 6.251], [0.125, 0.099, 5.094], [2.744, 9.601, 5.301], [6.399, 8.826, 18.973], [2.566, 10.461, 11.908], [9.46, 7.758, 5.882], [7.953, 7.51, 12.668], [7.792, 2.586, 6.508], [8.871, 6.288, 5.662], [7.898, 4.8, 12.465], [10.118, 3.261, 12.088], [5.592, 7.66, 16.107], [8.246, 1.367, 5.519], [6.444, 9.44, 10.704], [8.867, 2.793, 7.72], [1.517, 1.264, 11.889], [2.251, 5.004, 8.593], [7.91, 5.144, 8.043], [1.114, 7.509, 11.733], [3.472, 9.816, 8.074], [10.41, 9.554, 9.572], [9.301, 3.127, 18.276], [5.066, 10.358, 21.43], [1.075, 10.0, 25.673], [8.091, 10.227, 21.837], [8.159, 10.573, 16.886], [5.124, 2.576, 21.566], [7.988, 6.515, 22.033], [6.317, 6.502, 25.676], [0.096, 9.294, 20.547], [3.216, 8.689, 19.761], [1.389, 8.25, 23.856], [9.133, 10.005, 25.623], [9.129, 6.509, 25.631], [1.429, 10.643, 15.056], [4.816, 3.341, 14.045], [5.17, 1.252, 25.244], [3.92, 4.76, 23.663], [7.762, 6.506, 24.154], [10.05, 4.604, 17.11], [3.787, 8.196, 21.582], [3.92, 1.252, 23.658], [6.645, 4.754, 23.86], [1.914, 1.847, 18.346], [6.644, 1.254, 23.86], [2.587, 6.591, 22.024], [3.876, 6.512, 25.621], [5.054, 4.268, 18.03], [6.7, 1.191, 19.453], [5.174, 4.754, 25.248], [6.607, 1.154, 21.41], [6.644, 8.254, 23.862], [8.695, 4.592, 21.468], [1.393, 1.252, 23.856], [9.172, 1.254, 23.67], [9.131, 3.004, 25.625], [6.318, 10.004, 25.676], [1.39, 4.756, 23.85], [2.508, 10.002, 24.14], [3.876, 10.005, 25.613], [3.507, 1.234, 21.278], [5.616, 2.422, 18.175], [-0.073, 1.252, 25.251], [9.171, 4.756, 23.671], [5.169, 8.253, 25.248], [1.117, 6.631, 19.018], [-0.072, 4.753, 25.252], [3.947, 1.605, 19.154], [-0.075, 8.251, 25.254], [1.664, 1.274, 20.342], [1.074, 6.499, 25.674], [2.583, 10.008, 22.105], [1.074, 3.006, 25.667], [7.645, 0.244, 14.054], [9.3, 1.523, 19.654], [9.894, 6.517, 17.922], [2.51, 6.504, 24.143], [7.76, 10.004, 24.152], [3.877, 3.005, 25.612], [1.509, 4.695, 20.916], [6.318, 3.004, 25.672], [6.553, 4.62, 20.799], [5.832, 6.225, 13.229], [7.762, 3.004, 24.15], [1.375, 8.773, 18.898], [2.509, 3.005, 24.138], [7.931, 2.761, 22.062], [4.243, 9.931, 15.574], [9.172, 8.251, 23.67], [2.703, 2.812, 16.75], [4.699, 4.616, 21.636], [9.592, 7.744, 21.553], [3.919, 8.252, 23.66], [7.538, 3.001, 17.436], [9.491, 6.023, 14.092], [1.46, 6.628, 13.053], [3.328, 0.026, 10.523], [5.188, 6.784, 21.388], [8.159, 3.425, 10.209], [9.735, 0.514, 15.475], [2.61, 7.893, 17.168], [-0.05, 3.434, 21.467], [2.645, 3.204, 22.008], [3.466, 4.894, 20.152], [3.42, 1.59, 14.966], [10.086, 8.023, 11.576], [8.927, 4.815, 19.46], [0.082, 1.786, 17.348], [0.388, 4.665, 15.017], [4.492, 9.06, 17.741], [6.812, 5.271, 15.573], [1.353, 3.774, 19.097], [0.398, 6.726, 16.176], [3.128, 5.387, 17.77], [6.583, 6.514, 19.543], [1.868, 3.328, 13.473], [3.635, 0.126, 13.105], [-0.026, 6.024, 21.49], [-0.201, 1.155, 21.559], [8.741, 7.584, 19.753], [8.385, 9.864, 18.883], [10.171, 8.694, 17.777], [6.915, 3.174, 15.048], [5.501, 8.828, 13.925], [1.8, 8.251, 15.07], [2.127, 10.36, 17.923], [3.715, 5.445, 13.184], [2.641, 5.418, 15.341], [6.728, 6.144, 10.624]]}, "run_times": ["melt and quench of 2 cells with the learned potential PET-MAD, 64 runs (180 atoms): 2,198 to 5,347 s each on 4 vCPUs (AMD EPYC, Intel Xeon).", "r²SCAN relaxation, 127 runs (180 atoms): 214 to 1,680 s each on 16 vCPUs (AMD EPYC, Intel Xeon).", "HSE06 single point, 4 runs (180 atoms): 546 to 1,137 s each on 16 vCPUs (AMD EPYC, Intel Xeon)."]}